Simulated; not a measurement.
{"material": "Ruddlesden–Popper Sr₃Ti₂O₇ with 2 Zr for Ti in 2 formula units, in the lowest arrangement found, stress-free", "wanted": "its permittivity, soft modes and gap, as a capacitor's dielectric", "series": ["Ruddlesden–Popper Sr₃Ti₂O₇ with n times 1 Zr for Ti, in the lowest arrangement found, stress-free: the share changes", "Ruddlesden–Popper Sr₃Ti₂O₇ with 2 M for Ti in 2 formula units, in the lowest arrangement found, stress-free: M changes"], "method": "Plane-wave PAW DFT in VASP 6.6.1 (a patched build, r10), at 0 K and without spin, in a neutral periodic cell, Sr₆Ti₂Zr₂O₁₄. It has a cutoff of 600 eV, mostly the GW potentials, a correction for Pulay stress, and 16 k-points, moved a quarter of a step off Γ. The learned potential PET-MAD relaxed all 3 distinct arrangements of the added and missing atoms. It then searched for distortions from 40 shaken starts, and PBEsol relaxed its lowest 3 minima and went on from the lowest. Each functional relaxed the atoms and the lattice itself, and went on downhill wherever a vibration at Γ was unstable, alone or with a strain, whose stiffness was taken from the learned potential. So only distortions with this cell's period were tried. Force constants are by central differences: along all 69 directions in PBEsol, and along the soft and polar ones (17 in r²SCAN+rVV10 and 16 in the LDA) in the others, with PBEsol's between the rest. Optical permittivities and Born charges are by perturbation theory, which VASP doesn't have for meta-GGAs. So each permittivity that is labelled r²SCAN+rVV10 has that functional's structure and forces, but PBEsol's optical part and Born charges on that structure. For fields of 1 MV/cm, the atoms are relaxed at fixed strain under the field's forces on their zero-field Born charges, with the symmetry that the field leaves. Gaps are on a finer mesh through Γ. A hybrid's is for the r²SCAN+rVV10 structure, as PBEsol's gap there plus the hybrid's change from it on a coarse mesh. The dielectric-dependent hybrid is PBE0 with its share of exact exchange set to 1 over PBEsol's mean optical permittivity there.", "definitions": "Permittivities are relative and at fixed strain, for one domain with classical ions at 0 K, and have no part from moving walls, hopping defects or carriers. a, b and c are the conventional axes of the ideal Ruddlesden–Popper structure, as this cell deforms them. Where it shears them, values along a, b and c are along the three perpendicular directions that lie nearest to them. A mean is a third of the trace. A numerical range is for every force constant being 0.1 eV/Å² stiffer or softer, and a permittivity is given as over a value where a direction that carries a dipole is too flat to resolve. The permittivity between two fields is the change in electric displacement over the change in field, each applied to the relaxed cell. An axis's soft mode is the lowest transverse vibration that gives at least a tenth of the ions' permittivity along it, or else the one that gives most. Where several give about a tenth, a slight change in the forces can change which that is. A negative frequency is an imaginary one. A polar distortion is one that allows a polarisation which the ions on their ideal sites wouldn't, and may be only a dopant's off-centring. Shifts are from the nearest ideal sites, less the anions' mean shift. Their polarisation has no part from the electrons, and includes that of the atoms that move around a dopant or vacancy, which isn't ferroelectricity. Space groups hold within 0.012 Å, and coordinations are Hoppe's effective ones. A cell's framework is the bonds of the cations on Ti's sites, up to 1.3 times each one's mean length. The cell counts as its phase while it keeps most of the ideal framework's bonds, gains few others, and keeps roughly its shape, so it may be tilted, distorted, or rebuilt around a dopant.", "known_errors": ["Against measurements, where the first method is judged by marks that were set beforehand. In these checks alone, a cell with any polar distortion counts as having a 1/ε of 0, since none of the measured crystals is ferroelectric.", "1/ε of titanates and KTaO₃ at room temperature, in r²SCAN+rVV10, PBEsol and the LDA: 5 values are off by a mean 46%, 61% and 32%, or with signs −43%, −61% and −12% (mark 20%). That misses. Scored again afterwards, with each polar cell's own permittivity: 5 values are off by a mean 36%, 42% and 32%, or with signs −33%, −41% and −12%.", "1/ε of rutile, titanates and BaZrO₃ under 50 K, in r²SCAN+rVV10, PBEsol and the LDA: 6 values are off by a mean 32%, 49% and 31%, or with signs −27%, −49% and −2.7% (mark 20%). That misses.", "1/ε between undoped oxides or their axes, in r²SCAN+rVV10, PBEsol and the LDA: 20 changes are off by 23%, 24% and 26% of their mean size (mark 50%); the sign is right in 20, 20 and 20 of 20 (mark 80%). That passes. Scored again afterwards, with each polar cell's own permittivity: 20 changes are off by 24%, 26% and 26% of their mean size; the sign is right in 20, 19 and 20 of 20.", "1/ε with doping or alloying, in rutile, perovskites and MgO, where Al in rutile has only a sign, in r²SCAN+rVV10, PBEsol and the LDA: 7 changes are off by 132%, 122% and 136% of their mean size (mark 50%); the sign is right in 8, 5 and 7 of 10 (mark 80%). That misses. Scored again afterwards, with each polar cell's own permittivity: 7 changes are off by 62%, 72% and 63% of their mean size; the sign is right in 8, 6 and 7 of 10.", "Whether a crystal, alloy or strained film is ferroelectric when cold, in r²SCAN+rVV10, PBEsol and the LDA: it's right in 17, 15 and 17 of 19 (mark 80%). That passes.", "SrTiO₃'s permittivity between ±1 MV/cm at room temperature, from a fit that is probably extrapolated, and which of two directions in rutile a field lowers more, in r²SCAN+rVV10, PBEsol and the LDA: 1 value is off by 39%, 54% and 17%, or with signs 39%, 54% and 17% (mark 30%); the sign is right in 1, 1 and 1 of 1 (mark 100%). That misses.", "Undoped oxides' soft modes at room temperature, in r²SCAN+rVV10, PBEsol and the LDA: 11 values are off by a mean 17%, 27% and 15%, or with signs −14%, −27% and −9% (mark 15%). That misses.", "Undoped oxides' lattice constants at room temperature, in r²SCAN+rVV10, PBEsol and the LDA: 12 values are off by a mean 0.2%, 0.3% and 1.2%, or with signs −0.2%, −0.3% and −1.2% (mark 0.5%). That passes.", "Undoped oxides' optical permittivity, which for the first method is PBEsol's on its structure, in r²SCAN+rVV10, PBEsol and the LDA: 7 values are off by a mean 15%, 16% and 15%, or with signs 15%, 16% and 15% (mark 10%). That misses.", "Undoped oxides' gaps, mostly optical ones, in HSE06, the dielectric-dependent hybrid, r²SCAN+rVV10, PBEsol and the LDA: 18 values are off by a mean 8%, 6%, 29%, 42% and 40%, or with signs −2.6%, 3.0%, −29%, −42% and −40% (mark 10%); 11 changes are off by 38%, 20%, 38%, 48% and 43% of their mean size (mark 50%); the sign is right in 10, 11, 10, 9 and 10 of 11 (mark 80%). That passes.", "A ferroelectric cell's permittivity is that of one frozen domain. So a dopant or strain that makes it more polar can lower it here, and yet raise it at room temperature, by bringing the Curie point nearer. No such permittivity has a check against measurements.", "A finer k-mesh moved a soft mode's force constant by up to 0.1 eV/Å² in rutile, anatase and SrTiO₃, which is about 3% of a permittivity of 100, and 30% of one of 1,000. Equivalent axes can differ by as much. Four cases were repeated whole on finer meshes, which moved their gaps by under 1%.", "In the first 63 repeats in Quantum ESPRESSO, with other potentials, PBEsol's 1/ε differed by a median 3%. Soft crystals differed more: KTaO₃'s permittivity was about 330 here and 2,500 there, and BaO's 109 and 75.", "A doped cell is one arrangement, and not an average over them. So the arrangement, and the cell's shape, can decide the sign of a change, and of a trend with the share.", "The learned potential slightly favours polar forms. Of the first 135 cells that were searched again from another seed, two ended lower, by 1 and 4 meV per formula unit. "], "doubts": ["Some of these results are doubtful; see the notes after them."], "static_permittivity_along_a_b_c": {"r²SCAN+rVV10": [57.2, 57.2, 22.6], "PBEsol": [74.6, 74.6, 23.8], "LDA": [61.2, 61.2, 22.2]}, "mean_static_permittivity": {"r²SCAN+rVV10": 45.6, "PBEsol": 57.7, "LDA": 48.2}, "principal_static_permittivities": {"r²SCAN+rVV10": [22.6, 39.7, 74.6], "PBEsol": [23.8, 43.8, 105], "LDA": [22.2, 38.0, 84.3]}, "optical_permittivity_along_a_b_c": {"PBEsol on the r²SCAN+rVV10 structure": [4.89, 4.89, 4.77], "PBEsol": [4.88, 4.88, 4.76], "LDA": [4.89, 4.89, 4.77]}, "along b (the most polarisable axis in PBEsol)": {"static_permittivity's_numerical_range": {"r²SCAN+rVV10": [52.5, 61.9], "PBEsol": [66.6, "no upper bound"], "LDA": [56.1, 73.0]}, "permittivity_between_fields_of_±1_MV_per_cm": {"r²SCAN+rVV10": 55.7, "PBEsol": 75.3, "LDA": 61.5}, "polarisation_gained_in_each_field_uC_per_cm2": {"r²SCAN+rVV10": [4.84, 4.84], "PBEsol": [5.92, 7.24], "LDA": [4.97, 5.74]}, "energy_stored_in_each_field_J_per_cm3": {"r²SCAN+rVV10": [2.39, 2.39], "PBEsol": [2.87, 2.95], "LDA": [2.43, 2.88]}}, "soft_mode_along_a_b_c_per_cm": {"r²SCAN+rVV10": [103, 103, 185], "PBEsol": [59, 59, 140], "LDA": [64, 64, 188]}, "its_share_of_the_ions'_permittivity": {"r²SCAN+rVV10": [0.35, 0.35, 0.18], "PBEsol": [0.17, 0.17, 0.11], "LDA": [0.15, 0.15, 0.15]}, "the_cell's_lowest_and_highest_optical_vibration_per_cm": {"PBEsol": [29, 800]}, "gap_eV": {"r²SCAN+rVV10": 3.09, "PBEsol": 2.64, "LDA": 2.67, "HSE06": 4.22, "dielectric-dependent hybrid": 4.56}, "dielectric-dependent_hybrid's_share_of_exact_exchange": 0.206, "space_group": {"r²SCAN+rVV10": "P2_1/m", "PBEsol": "P2_1, barely polar", "LDA": "P2_1, with a polar distortion"}, "a_b_c_A": {"r²SCAN+rVV10": [4.011, 4.011, 20.503], "PBEsol": [4.007, 4.007, 20.417], "LDA": [3.971, 3.971, 20.228]}, "angles_deg": {"r²SCAN+rVV10": [90.0, 90.0, 89.5], "PBEsol": [90.0, 90.0, 89.4], "LDA": [90.0, 90.0, 89.3]}, "volume_per_formula_unit_A3": {"r²SCAN+rVV10": 164.95, "PBEsol": 163.87, "LDA": 159.44}, "mean_polar_shift_of_Ti_along_a_b_c_A": {"r²SCAN+rVV10": [0.0, 0.0, 0.0], "PBEsol": [-0.003, 0.003, 0.0], "LDA": [-0.005, 0.005, 0.0]}, "polarisation_of_the_ions'_shifts_by_formal_charges_uC_per_cm2": {"r²SCAN+rVV10": 0.0, "PBEsol": 0.8, "LDA": 1.2}, "mean_angle_at_the_anions_that_join_octahedra_deg": {"r²SCAN+rVV10": 168.8, "PBEsol": 167.0, "LDA": 166.0}, "what_explains_them_in_r²SCAN+rVV10": {"by_element": {"Sr": {"mean_bond_A": 2.697, "shortest_bond_A": 2.409, "coordination": 8.7, "largest_shift_A": 0.08, "mean_PBEsol_born_charge_along_a_b_c_e": [2.43, 2.43, 2.64]}, "Zr": {"mean_bond_A": 2.077, "shortest_bond_A": 2.07, "coordination": 6.0, "largest_shift_A": 0.04, "mean_PBEsol_born_charge_along_a_b_c_e": [6.37, 6.37, 5.51]}, "Ti": {"mean_bond_A": 1.958, "shortest_bond_A": 1.939, "coordination": 6.0, "largest_shift_A": 0.09, "mean_PBEsol_born_charge_along_a_b_c_e": [6.44, 6.44, 5.7]}, "O": {"largest_shift_A": 0.29, "mean_PBEsol_born_charge_along_a_b_c_e": [-2.87, -2.87, -2.73]}}, "framework's_bonds": {"ideal": 24, "lost": 0, "new": 0}, "valence_edge": {"over_the_mean_potential_at_the_oxygen_cores_eV": 121.71, "elements'_shares": {"O": 0.96}}, "conduction_edge": {"over_the_mean_potential_at_the_oxygen_cores_eV": 124.8, "elements'_shares": {"Ti": 0.72, "Zr": 0.19, "Sr": 0.05}}}, "changes": {"from": "Ruddlesden–Popper Sr₃Ti₂O₇, stress-free", "1000 over the mean static permittivity": {"r²SCAN+rVV10": 12.0, "PBEsol": 10.1, "LDA": 9.6, "methods_agree_on_the_sign": "yes"}, "the permittivity between fields of ±1 MV/cm along the most polarisable axis": {"r²SCAN+rVV10": -57.3, "PBEsol": -60.7, "LDA": -44.5, "methods_agree_on_the_sign": "yes"}, "the gap, in eV": {"r²SCAN+rVV10": 0.74, "PBEsol": 0.72, "LDA": 0.76, "HSE06": 0.75, "dielectric-dependent hybrid": 0.95, "methods_agree_on_the_sign": "yes"}}, "wholly_in_r²SCAN+rVV10": {"method": "The same structure and force constants, with r²SCAN+rVV10's own optical permittivity and Born charges, from finite fields on a k-mesh of their own. In tests in PBEsol, such meshes made the optical permittivity 2 to 3% too low.", "static_permittivity_along_a_b_c": [54.6, 54.6, 21.8], "optical_permittivity_along_a_b_c": [4.42, 4.42, 4.36]}, "r²SCAN+rVV10_structure": {"cell_A": [[4.03, 4.03, 0.003], [3.993, -3.993, 0.0], [-2.019, -2.019, -10.253]], "fractional_positions": {"Sr": "0.1953 0.5000 0.3703; 0.0003 0.5000 0.9986; 0.6768 0.0000 0.3731; 0.3047 0.0000 0.6297; 0.4997 0.0000 0.0014; 0.8232 0.5000 0.6269", "Zr": "0.4043 0.5000 0.8053; 0.0957 0.0000 0.1947", "Ti": "0.8988 0.0000 0.7997; 0.6012 0.5000 0.2003", "O": "0.1546 0.2423 0.8227; 0.1546 0.7577 0.8227; 0.2571 0.5000 0.6033; 0.3454 0.2577 0.1773; 0.6534 0.2439 0.7877; 0.2429 0.0000 0.3967; 0.8464 0.0000 0.6120; 0.9489 0.0000 0.9936; 0.3454 0.7423 0.1773; 0.6534 0.7561 0.7877; 0.8466 0.7439 0.2123; 0.8466 0.2561 0.2123; 0.6536 0.5000 0.3880; 0.5511 0.5000 0.0064"}}, "notes_on_the_results": {"doubts": ["In PBEsol a vibration that carries a dipole is so soft that the static permittivity along b (the most polarisable axis in PBEsol) is uncertain by more than 20%.", "The cell has a polar distortion in PBEsol and the LDA but not in r²SCAN+rVV10, so their static permittivities lie on opposite sides of a polar instability.", "In the LDA the cell is polar, so its permittivity may be a frozen ferroelectric's, and far from that at room temperature.", "In r²SCAN+rVV10 a vibration is so flat that the space group, and the directions of any tilts or polarisation, aren't settled."]}, "run_times": ["a search with the learned potential PET-MAD (24 atoms): 107 s on 16 vCPUs (AMD EPYC).", "PBEsol relaxation in VASP, 4 runs (24 atoms): 352 to 577 s each on 16 vCPUs (AMD EPYC).", "PBEsol forces on displaced atoms in VASP, 7 runs (24 atoms): 768 to 1,367 s each on 16 vCPUs (AMD EPYC, Intel Xeon).", "r²SCAN+rVV10 relaxation in VASP, 2 runs (24 atoms): 869 to 1,270 s each on 16 vCPUs (AMD EPYC).", "PBEsol permittivity and Born charges by perturbation theory in VASP, 2 runs (24 atoms): 1,263 to 1,295 s each on 16 vCPUs (AMD EPYC).", "r²SCAN+rVV10 forces on displaced atoms in VASP, 5 runs (24 atoms): 620 to 1,062 s each on 16 vCPUs (AMD EPYC, Intel Xeon).", "r²SCAN+rVV10 relaxation under constant forces in VASP, 3 runs (24 atoms): 1,197 to 1,657 s each on 16 vCPUs (AMD EPYC, Intel Xeon).", "r²SCAN+rVV10 levels on a fine mesh in VASP (24 atoms): 468 s on 16 vCPUs (AMD EPYC).", "PBEsol relaxation under constant forces in VASP, 2 runs (24 atoms): 406 to 918 s each on 16 vCPUs (AMD EPYC).", "PBEsol levels on a fine mesh in VASP, 2 runs (24 atoms): 184 to 216 s each on 16 vCPUs (AMD EPYC).", "LDA relaxation in VASP (24 atoms): 511 s on 16 vCPUs (AMD EPYC).", "LDA forces on displaced atoms in VASP, 3 runs (24 atoms): 239 to 943 s each on 16 vCPUs (AMD EPYC).", "LDA permittivity and Born charges by perturbation theory in VASP (24 atoms): 1,541 s on 16 vCPUs (AMD EPYC).", "LDA relaxation under constant forces in VASP, 2 runs (24 atoms): 304 to 814 s each on 16 vCPUs (AMD EPYC, Intel Xeon).", "LDA levels on a fine mesh in VASP (24 atoms): 112 s on 16 vCPUs (Intel Xeon).", "HSE06 single point in VASP (24 atoms): 692 s on 32 vCPUs (AMD EPYC).", "dielectric-dependent hybrid single point in VASP (24 atoms): 598 s on 32 vCPUs (Intel Xeon).", "r²SCAN+rVV10 permittivity and Born charges in finite fields in VASP (24 atoms): 2,552 s on 32 vCPUs (AMD EPYC)."]}